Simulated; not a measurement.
{"formula": "Sc12Ni6Si", "space_group": "Im-3", "property": "plasma frequency and Fermi velocity", "method": {"name": "r²SCAN", "program": "The DFT code and BoltzTraP2 26.3.1", "known_error": "In our tests on 28 metals, its plasma frequencies missed the measured ones by 13% in the median and were mostly too high, most of all in the magnets Fe and FeSn, at 1.7 and 2.6 times the measured."}, "notes": ["BoltzTraP2 interpolated the bands from 1956 irreducible k-points. The sums over the Fermi surface are at 300 K, without spin–orbit coupling. The plasma frequency is Drude's, unscreened. All electrons are taken to have one mean free path λ, which isn't calculated. Correlations that make electrons heavier are left out.", "These are the figures of the magnetic order that is given, and can change much with that order."], "caution": "The crystal's structure or ground state is in some doubt; see the notes after the results.", "structure": {"cell": {"a": 8.93}, "sites": [["Sc", "24g", 0, 0.1867, 0.2965], ["Ni", "12e", 0.1328, 0, 0.5], ["Si", "2a", 0, 0, 0]], "relaxed_in": "r²SCAN", "starting_structure": "a calculated one from the Alexandria database"}, "values": {"plasma_frequency_eV": 1.6, "rms_fermi_velocity_1e5_m_per_s": 1.2, "resistivity_times_mean_free_path_1e-16_ohm_m2": 28.1, "spin_polarisation_of_current_percent": 8}, "ground_state": {"method": "r²SCAN", "program": "dft", "energy_above_hull_meV_per_atom": 35, "magnetic_order": "ferromagnetic", "kind_of_order_is_decided_in_this_method": false}, "notes_on_the_results": {"notes": ["The mean plasma frequency is 1.17 eV for the majority spin and 1.08 eV for the minority spin, which add in squares. In these sums the two spins have 0.44 and 0.83 states per eV and atom, with root-mean-square velocities of 1.51 and 1.00 × 10⁵ m/s. With one relaxation time, the current's spin polarisation is 8%, in favour of the majority spin.", "The remaining notes are on the crystal's structure and ground state.", "DFT often gives a metal weak moments that the real one lacks, so this one's may not be real."]}, "run_times": {"this_property": ["r²SCAN single point with band energies, 16 runs (19 atoms, 256 k-points, spin-polarised): from 22 s (bands at 18 k-points) to 4.2 min (bands at 320 k-points) on 16 vCPUs, summing to 25 min.", "BoltzTraP2, band interpolation and Boltzmann transport, 6 runs (19 atoms): from 7 s (17 bands, 18 irreducible k-points) to 49 s (19 bands, 1,956 irreducible k-points) on 4 vCPUs (Intel Xeon), summing to 88 s.", "Together these used 6.7 vCPU-hours."]}}